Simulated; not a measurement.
{"formula": "CaYCuTeSe2", "space_group": "Cmcm", "property": "point defect", "of": {"defect": "Sm on Ca's site"}, "method": {"name": "r²SCAN+rVV10 supercell at one k-point, searched from several starting structures in PBEsol, corrected for its size, and set against HSE06's band edges, with the 4f electrons of Sm held in the core, as many as Sm³⁺ has", "program": "VASP 6.6.1, with our DFT code for the band edges and the permittivity, and pydefect 0.10.1 for the correction", "known_error": "This sort of defect wasn't checked systematically, but donors' levels deeper than 0.1 eV were 0.4 eV from measured ones on average, and anion vacancies' 0.6 eV; any level at which the 4f shell of Sm gains or loses an electron is missing, and so is any charge that needs one; formation energies were 0.5 eV off for Schottky and Frenkel pairs, nearly all in halides, and a like calculation of neutral oxygen vacancies was 0.8 eV off."}, "notes": ["Charges from +1 to −1 were calculated, in a supercell of 60 atoms whose images lie 11.1 Å apart. There, at one mean-value k-point, away from Γ, VASP relaxed ten defect structures with PBEsol, and then, with r²SCAN+rVV10, the best at each charge that the defect held. A relaxation stops, often at its first step in the second functional, once it is predicted to gain under 4 meV more in the first or 8 meV in the second, and that gain is counted. One that runs out of steps may have up to 50 meV left. The size correction (after Kumagai and Oba) uses a static permittivity of 13.1 to 17.3 by axis.", "Only the nearest neighbours are listed, so longer bonds may be left out.", "The remaining notes are on the crystal's structure and ground state.", "r²SCAN+rVV10 puts Cu's and Ag's filled d levels too high, so such a compound's gap is typically 0.6 to 1.1 eV too narrow, and can close."], "caution": "Some of these results are doubtful; see the notes after them.", "values": {"host_band_gap_eV": 1.47, "stable_charges": [1, 0], "transition_levels": [{"charges": "+1/0", "above_valence_band_eV": 1.42, "below_conduction_band_eV": 0.05, "kind": "shallow donor"}], "formation_energy_with_fermi_level_at_valence_band_top_eV": {"+1": -0.33, "0": 1.09}, "formation_energy_with_fermi_level_in_mid_gap_eV": 0.41, "growth_for_these_energies": {"favours_the_defect": "most", "chemical_potentials_from_elements_at_0_K_eV": {"Sm": -4.05, "Ca": -3.66}, "in_equilibrium_with": ["the phases into which the crystal would decompose, in its place", "elemental Cu", "solid CaTe from the Materials Project", "solid Cu₇Te₄ from OQMD", "solid CaY₂Se₄ (structure by analogy)", "solid SmY₃Se₆ (structure by analogy)"]}}, "structure": {"cell": {"a": 4.034, "b": 13.549, "c": 11.07}, "sites": [["Ca", "4c", 0, 0.2187, 0.25], ["Y", "4a", 0, 0, 0], ["Cu", "4c", 0, 0.5242, 0.25], ["Te", "4c", 0, 0.9013, 0.25], ["Se", "8f", 0, 0.3648, 0.5766]], "relaxed_in": "r²SCAN+rVV10", "starting_structure": "a calculated one from the Open Quantum Materials Database"}, "ground_state": {"method": "r²SCAN+rVV10", "program": "our DFT code", "energy_above_hull_meV_per_atom": 41, "magnetic_order": "none"}, "notes_on_the_results": {"notes": ["Aligned by the mean electrostatic potential, HSE06's valence-band top lies 0.36 eV below r²SCAN+rVV10's, and its conduction-band bottom 0.11 eV above r²SCAN+rVV10's, whose gap is 1.00 eV with the supercell's settings. These values leave out spin–orbit coupling, which narrows the ground state's gap by 0.07 eV. Unless it is said below, a deep level stays put while those edges move, so its depth changes by that edge's shift.", "The level (+1/0) is shallow: no deeper state of its electron was found by a search that began in PBEsol, and a hydrogen-like model with a calculated band mass of 0.77 free-electron masses binds it by roughly 0.045 eV.", "At a charge of +1, it has 4 Se at 2.97 Å, 2 Te at 3.16 Å and 2 Cu at 3.29 Å, where Ca had 4 Se at 3.01 Å, 2 Te at 3.19 Å and 2 Cu at 3.32 Å.", "The competing phases have Sm only as trivalent, so a real phase with another valence could raise the defect's least cost. These energies put the crystal 41 meV per atom above its competing phases of other formulas, so it is taken as level with them, which narrows the chemical potentials' range or fixes them.", "The 4f electrons of Sm are held in the core, so any band edge, level or trapping that they would bring is left out. At a charge of −1 the extra electrons spread widely from each of the search's usual starting structures that settled in PBEsol, whose conduction band lies too low. So four distorted starting structures were relaxed again at a k-point where that band lies 0.32 eV higher. None gave a settled structure with those electrons localised in the gap. A DX centre isn't ruled out.", "With the Fermi level at the valence-band top, the formation energy is 2.83 eV at a charge of −1. By these runs that charge is never stable, and in a larger cell the defect may not keep it.", "With the Fermi level less than 0.33 eV above the valence-band top its energy is below zero, so it would form until it had pushed the Fermi level back."]}, "run_times": {"this_property": ["Our DFT code, r²SCAN single point, 2 runs (12 atoms): 12 s (40 k-points) and 36 s (144 k-points) on 4 vCPUs (AMD EPYC).", "Our DFT code, r²SCAN single point with band energies, 2 runs (12 atoms, 40 k-points): 16 s (bands at 4 k-points) and 27 s (bands at 52 k-points) on 4 vCPUs (AMD EPYC).", "Our DFT code, HSE06 single point with band energies (12 atoms, 81 k-points, bands at 1 k-point): 2.6 min on 16 vCPUs (AMD EPYC).", "Our DFT code, r²SCAN single point with band energies (12 atoms, 96 k-points, bands at 4 k-points): 21 s on 4 vCPUs (Intel Xeon).", "Our DFT code, r²SCAN DFPT Γ-point phonons, permittivity and Born charges with their ground state (12 atoms, 96 k-points, further k-points of its own for the field's response): 2.7 min on 16 vCPUs (Intel Xeon).", "pydefect, finite-size charge corrections, 10 runs: 2 to 3 s each on 4 vCPUs (AMD EPYC), summing to 22 s.", "Its runs, timed or not, include those on the perfect crystal, and any on an element, but not those behind its hull of competing phases."]}}